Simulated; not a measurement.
{"formula": "Sc2GeC", "space_group": "P6_3/mmc", "property": "relaxed structure and formation energy", "method": {"name": "r²SCAN", "program": "dft", "known_error": "On alloys and other crystals with few anions or none in our tests, it missed measured formation enthalpies by 0.05 eV per atom and volumes by 1.5% on average. Its competing phases and elements may have used any of our builds. Put on one zero, their energies agreed within 0.13 meV per atom in nine of ten, but about one magnetic run in fifty ended in another state."}, "notes": ["A learned potential took the relaxation's first steps, and DFT finished it. No distortion of lower symmetry was looked for, except any that an order of spins or orbitals brings, so the crystal may be unstable against one.", "The hull is built from a list of measured and predicted phases of these elements, in the same method. Most of those were relaxed by a learned potential and then loosely by DFT, which in a few left the potential's cell as it was.", "In our tests the cohesive energies of 22 transition metals missed by 0.4 eV per atom on average, and a compound carries its elements' errors in proportion.", "The states at the Fermi level are averaged over about 0.1 eV.", "The formation energy is relative to hcp Sc (ferromagnetic in r²SCAN, unlike the real metal; the moments lower that metal by about 40 meV per Sc atom), diamond Ge and graphite.", "Our list of phases has no other structure of this formula, so none was compared."], "values": {"formation_energy_eV_per_atom": -0.752, "energy_above_hull_meV_per_atom": 26, "cohesive_energy_eV_per_atom": 5.64, "band_gap_eV": 0.0, "states_at_fermi_level_per_eV_per_atom": 0.17, "unenhanced_sommerfeld_coefficient_mJ_per_K2_per_mol_of_atoms": 0.4, "density_g_per_cm3": 4.35, "volume_Å3_per_atom": 16.65, "magnetic_order": "none", "dimensions_of_bonding": 3, "is_polar": false, "nearest_neighbours_Å": {"Sc–C": 2.28, "Sc–Ge": 2.96}, "neighbours": {"Sc": "3 C at 2.28 Å, 3 Ge at 2.96 Å and 9 Sc (3 at 3.12 and 6 at 3.32 Å)", "Ge": "6 Sc at 2.96 Å", "C": "6 Sc at 2.28 Å [CSc₆ octahedron, angles 86 to 94°]"}, "shortest_distances_of_other_pairs_Å": {"Ge–Ge": 3.32}, "lowest_mixture_of_other_formulas": [{"formula": "Sc4Ge2C", "space_group": "I4/mmm", "share_of_atoms": 0.875, "formation_energy_eV_per_atom": -0.89, "structure_is_from": "OQMD"}, {"formula": "C", "share_of_atoms": 0.125}], "energy_above_that_mixture_meV_per_atom": 26}, "structure": {"cell": {"a": 3.318, "c": 13.973}, "sites": [["Sc", "4f", "1/3", "2/3", 0.5882], ["Ge", "2c", "1/3", "2/3", 0.25], ["C", "2a", 0, 0, 0]], "relaxed_in": "r²SCAN", "before_relaxation": {"source": "a calculated one from the Alexandria database", "space_group": "P6_3/mmc", "cell": {"a": 3.323, "c": 14.088}, "sites": [["Sc", "4f", "1/3", "2/3", 0.5878], ["Ge", "2c", "1/3", "2/3", 0.25], ["C", "2a", 0, 0, 0]]}}, "notes_on_the_results": {"notes": ["Through its 3 C, Sc shares edges with 3 Sc, and corners with 9 Sc (Sc–C–Sc 94 to 180°). That count leaves out Ge.", "No lower state came from starting with parallel spins."]}, "run_times": {"relaxation_and_ground_state": ["The learned potential PET-MAD, first guess at the structure, which DFT may not use (8 atoms): 16 s on 4 vCPUs (AMD EPYC).", "r²SCAN single point, 5 runs (8 atoms): from 6 s (363 k-points, light settings) to 10 s (900 k-points) on 4 vCPUs (AMD EPYC), summing to 42 s.", "r²SCAN relaxation (8 atoms, 363 k-points, 6 steps): 14 s on 4 vCPUs (AMD EPYC).", "r²SCAN single point with band energies (8 atoms, 432 k-points, bands at 150 k-points): 13 s on 4 vCPUs (AMD EPYC).", "Together these used 5.7 vCPU-minutes."]}}